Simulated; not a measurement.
{"formula": "Rb3KRu2O8", "space_group": "P-3m1", "property": "electric field gradients and quadrupole couplings", "method": {"name": "r²SCAN", "program": "dft", "known_error": "In our tests on 74 crystals, none a known magnet or with a U, 83 quadrupole couplings lay typically 10% from the measured ones, but small ones can be far off, and in four salts with nearly degenerate d orbitals Fe's Mössbauer splittings were mostly 1.6 to 3 times too large."}, "notes": ["The gradients are for atoms at rest. Vzz is the tensor's principal value of largest size. A coupling is the size of eQVzz/h, for the isotope's tabulated quadrupole moment Q (Stone, IAEA, INDC(NDS)-0833, 2021). A site's number counts its element's sites in the structure's order.", "The gradients are those of the magnetic state, whose order, uneven filling of the orbitals or slight distortion can give a site a gradient or an asymmetry that the structure's symmetry forbids. Where it makes a site's atoms differ, the largest is given. An NQR line leaves out the hyperfine field of that order, which would split it.", "The remaining notes are on the crystal's structure and ground state.", "r²SCAN can choose the wrong magnetic order, or give one to a crystal that really has none."], "caution": "The crystal's structure or ground state is in some doubt; see the notes after the results.", "structure": {"cell": {"a": 6.249, "c": 8.082}, "sites": [["Rb", "1a", 0, 0, 0], ["Rb", "2d", "1/3", "2/3", 0.3466], ["K", "1b", 0, 0, 0.5], ["Ru", "2d", "1/3", "2/3", 0.7971], ["O", "2d", "1/3", "2/3", 0.0129], ["O", "6i", 0.1823, 0.8177, 0.7102]], "relaxed_in": "r²SCAN", "starting_structure": "a calculated one from the Alexandria database"}, "values": {"sites": {"Rb1": {"Vzz_1e21_V_per_m2": -4.65, "asymmetry": 0.01, "isotope": "87Rb", "quadrupole_coupling_size_MHz": 15.0, "highest_NQR_line_MHz": 7.51}, "Rb2": {"Vzz_1e21_V_per_m2": -1.56, "asymmetry": 0.04, "isotope": "87Rb", "quadrupole_coupling_size_MHz": 5.02, "highest_NQR_line_MHz": 2.51}, "K": {"Vzz_1e21_V_per_m2": -1.91, "asymmetry": 0.0, "Vzz_axis": "along c", "isotope": "39K", "quadrupole_coupling_size_MHz": 2.79, "highest_NQR_line_MHz": 1.39}, "Ru": {"Vzz_1e21_V_per_m2": 0.8, "asymmetry": 0.01, "isotope": "101Ru", "quadrupole_coupling_size_MHz": 8.94, "highest_NQR_line_MHz": 2.68}, "O1": {"Vzz_1e21_V_per_m2": 7.89, "asymmetry": 0.0, "isotope": "17O", "quadrupole_coupling_size_MHz": 4.89, "highest_NQR_line_MHz": 1.47}, "O2": {"Vzz_1e21_V_per_m2": 9.32, "asymmetry": 0.09, "isotope": "17O", "quadrupole_coupling_size_MHz": 5.77, "highest_NQR_line_MHz": 1.73}}}, "ground_state": {"method": "r²SCAN", "program": "dft", "energy_above_hull_meV_per_atom": 8, "magnetic_order": "antiferromagnetic"}, "notes_on_the_results": {"notes": ["The remaining notes are on the crystal's structure and ground state.", "Without a U, the gap in r²SCAN of a compound with moments on an open d shell can be several times too narrow.", "The ground state leaves out spin–orbit coupling, which is strong on Ru, and can change or remove the moments, and with them the order and any gap."]}, "run_times": {"this_property": ["r²SCAN single point with electric field gradients (28 atoms, 72 k-points, spin-polarised): 64 s on 16 vCPUs (Intel Xeon)."]}}